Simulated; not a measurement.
{"formula": "YSbS3", "space_group": "P2_1/m", "property": "point defect", "of": {"defect": "S vacancy", "site": ["S", "2e", 0.462, 0.25, 0.3345]}, "method": {"name": "r²SCAN+rVV10 supercell at one k-point, searched from several starting structures in PBEsol, corrected for its size, and set against HSE06's band edges", "program": "VASP 6.6.1, with our DFT code for the band edges and the permittivity, and pydefect 0.10.1 for the correction", "known_error": "Seven anion vacancies' levels were 0.6 eV from measured ones on average; formation energies were 0.5 eV off for Schottky and Frenkel pairs, nearly all in halides, and a like calculation of neutral oxygen vacancies was 0.8 eV off."}, "notes": ["Charges from +2 to −2 were calculated, in a supercell of 50 atoms whose images lie 11.0 Å apart. There, at one mean-value k-point, away from Γ, VASP relaxed 17 defect structures with PBEsol, and then, with r²SCAN+rVV10, the best at each charge that the defect held. A relaxation stops, often at its first step in the second functional, once it is predicted to gain under 4 meV more in the first or 8 meV in the second, and that gain is counted. One that runs out of steps may have up to 50 meV left. The size correction (after Kumagai and Oba) uses a static permittivity of 14 to 41 by axis. Of three sites it is on the one that is lowest at a charge of +2, by 0.90 and 1.15 eV in PBEsol. Its other charges were started only there, and on another site its levels may differ.", "Only the nearest neighbours are listed, so longer bonds may be left out.", "The remaining notes are on the crystal's structure and ground state.", "Without spin–orbit coupling, a narrow gap in r²SCAN+rVV10 of a compound of Sb, Te, Hg or Tl can be too wide as well as too narrow."], "caution": "Some of these results are doubtful; see the notes after them.", "structure": {"cell": {"a": 7.529, "b": 3.992, "c": 7.664, "beta": 94.54}, "sites": [["Y", "2e", 0.0853, 0.25, 0.241], ["Sb", "2e", 0.4096, 0.25, 0.8234], ["S", "2e", 0.1298, 0.25, 0.6258], ["S", "2e", 0.462, 0.25, 0.3345], ["S", "2e", 0.8115, 0.25, 0.9727]], "relaxed_in": "r²SCAN+rVV10", "starting_structure": "a calculated one from the Alexandria database"}, "values": {"host_band_gap_eV": 1.38, "stable_charges": [2, 0, -2], "further_charges_may_be_stable": true, "transition_levels": [{"charges": "+2/0", "above_valence_band_eV": 0.74, "below_conduction_band_eV": 0.64}, {"charges": "0/-2", "above_valence_band_eV": 1.19, "below_conduction_band_eV": 0.2}], "formation_energy_with_fermi_level_at_valence_band_top_eV": {"+2": -0.32, "+1": 0.62, "0": 1.16, "-1": 2.38, "-2": 3.54}, "formation_energy_with_fermi_level_in_mid_gap_eV": 1.06, "growth_for_these_energies": {"favours_the_defect": "most", "chemical_potentials_from_elements_at_0_K_eV": {"S": -0.53}, "in_equilibrium_with": ["the phases into which the crystal would decompose, in its place", "elemental Sb", "solid Sb₂S₃ from the Materials Project"]}, "opposite_growth": {"chemical_potentials_from_elements_at_0_K_eV": {"S": -0.09}, "in_equilibrium_with": ["the phases into which the crystal would decompose, in its place", "solid Y₂S₃ from the Materials Project", "solid YS₂ (structure by analogy)"], "adds_to_formation_energy_eV": 0.45}, "capture_of_a_carrier": {"charge_before": 1, "captures": "electron", "zero_phonon_line_eV": 0.84, "relaxation_energy_eV": 0.71, "mean_phonon_energy_meV": 12, "huang_rhys_factor": 60.6, "classical_barrier_to_nonradiative_capture_eV": 0.01, "emission_peak_if_radiative_eV": null, "emission_width_at_300_K_eV": null}}, "ground_state": {"method": "r²SCAN+rVV10", "program": "our DFT code", "energy_above_hull_meV_per_atom": 32, "magnetic_order": "none"}, "notes_on_the_results": {"notes": ["Aligned by the mean electrostatic potential, HSE06's valence-band top lies 0.24 eV below r²SCAN+rVV10's, and its conduction-band bottom 0.18 eV above r²SCAN+rVV10's, whose gap is 0.96 eV with the supercell's settings. These values leave out spin–orbit coupling, which narrows the ground state's gap by 0.02 eV. Unless it is said below, a deep level stays put while those edges move, so its depth changes by that edge's shift.", "The level (+2/0) takes more than one electron at once (negative U), and there the charge +1 lies 0.20 eV higher. The level (0/−2) takes more than one electron at once, but there the charge −1 lies 0.03 eV higher, so near that a negative U isn't shown.", "At a charge of +2, its 2 nearest Sb (at first 2.56 Å away) move about 0.45 Å outwards, and its nearest Y (at first 2.87 Å away) moves about 0.25 Å outwards. At a charge of 0, one Sb atom nearby moves 1.2 Å, and then has 3 S at 2.44 to 2.52 Å, while one other Sb atom moves 1.0 Å towards the site. At a charge of −2, one Sb atom nearby moves 1.0 Å towards the site, and then has 3 S at 2.48 to 2.94 Å and 1 Sb at 2.95 Å, while 3 other Sb atoms move 0.5 to 0.9 Å towards the site.", "These energies put the crystal 32 meV per atom above its competing phases of other formulas, so it is taken as level with them, which narrows the chemical potentials' range or fixes them.", "At a charge of +1 the defect can capture an electron from the conduction-band bottom, which frees 0.84 eV. The atoms then move, by 18.5 amu^½ Å in mass-weighted distance, and give 0.71 eV to phonons, so the emission peaks at 0.14 eV. Of that relaxation, 0.10 eV is the correction for the cell's size, mostly for the ions' polarisation beyond it. The motion and its forces are only those within the cell. By the forces that set off that motion, the phonons' mean energy is 12 meV, and so the Huang–Rhys factor is 61. That makes the band 0.21 eV wide at half its height in the cold, and 0.45 eV at 300 K. The two states' parabolas cross 0.01 eV up, which is the classical barrier to capture without light. Any error in HSE06's gap passes into these energies. This capture is at the level (+1/0), 0.54 eV above the valence-band top and 0.84 eV below the conduction-band bottom. That isn't among the levels above, since the state at a charge of +1 misses being stable by 0.20 eV where it comes nearest. In that state, with one unpaired electron and 60% of the atoms' spin on one Sb, its 2 nearest Sb (at first 2.56 Å away) move by up to 0.4 Å outwards and 0.2 Å inwards, and its nearest Y (at first 2.87 Å away) moves about 0.2 Å outwards. Stiff modes rule the phonons' mean energy, so the Huang–Rhys factor is a lower bound. By these energies so much of what the capture frees goes to phonons that it would hardly give light, so its peak and width are only for information. In our tests in GaN, this method's emission peaks were 0.15 to 0.9 eV too low.", "That near the conduction-band bottom, and at so high a charge, (0/−2) may not lie in the gap at all, given the error of the correction for the cell's size. Not every starting structure settled in the search for a distortion that traps an electron at a charge of +2, so a lower state at a charge of +1 may have been missed.", "With the Fermi level less than 0.16 eV above the valence-band top its energy is below zero, so it would form until it had pushed the Fermi level back.", "The remaining notes are on the crystal's structure and ground state.", "The crystal's relaxation moved far from the starting structure.", "The crystal's strongest bonds, judged by their lengths, formed layers before its relaxation, and now form a three-dimensional network."]}, "run_times": {"this_property": ["Our DFT code, r²SCAN single point, 2 runs (10 atoms): 9 s (40 k-points) and 15 s (168 k-points) on 4 vCPUs (AMD EPYC).", "Our DFT code, r²SCAN single point with band energies (10 atoms, 40 k-points, bands at 93 k-points): 6 s on 16 vCPUs (AMD EPYC).", "Our DFT code, r²SCAN single point with band energies (10 atoms, 40 k-points, bands at 11 k-points): 7 s on 4 vCPUs (AMD EPYC).", "Our DFT code, HSE06 single point with band energies (10 atoms, 72 k-points, bands at 1 k-point): 77 s on 16 vCPUs (Intel Xeon).", "Our DFT code, r²SCAN single point with band energies (10 atoms, 96 k-points, bands at 4 k-points): 10 s on 4 vCPUs (Intel Xeon).", "Our DFT code, r²SCAN DFPT Γ-point phonons, permittivity and Born charges with their ground state (10 atoms, 90 k-points, further k-points of its own for the field's response): 66 s on 16 vCPUs (Intel Xeon).", "pydefect, finite-size charge corrections, 18 runs: 2 to 3 s each on 4 vCPUs, summing to 46 s.", "Its runs, timed or not, include those on the perfect crystal, and any on an element, but not those behind its hull of competing phases."]}}